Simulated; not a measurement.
{"formula": "C15H13ClN4O", "space_group": "P-1", "property": "effective masses", "method": {"name": "r²SCAN+rVV10 without spin–orbit coupling or phonons, as the bare bands' conductivity masses, averaged over each edge's carriers at 300 K", "program": "The DFT code and BoltzTraP2 26.3.1"}, "notes": ["A carrier's mass is the harmonic mean over directions.", "The distance to the next band is the least at one k-point, among the states within 0.1 eV of the edge.", "A density-of-states mass gives the effective density of states at 300 K, and can lie under the conductivity mass where a band isn't parabolic.", "Values are capped at 50 mₑ. A heavier mass is only rough, and the interpolation's noise can make it far too light.", "Coordinates of k are in the reciprocal axes of the conventional cell.", "The remaining notes are on the crystal's structure and ground state.", "In a crystal of molecules, the gap in r²SCAN+rVV10 was typically 35 to 45% narrower than by G₀W₀ in our tests."], "structure": {"cell": {"a": 7.029, "b": 7.342, "c": 14.095, "alpha": 88.55, "beta": 78.74, "gamma": 71.33}, "sites": [["C", "2i", 0.0011, 0.1709, 0.127], ["C", "2i", 0.0286, 0.0522, 0.205], ["C", "2i", 0.0703, 0.329, 0.1192], ["C", "2i", 0.1301, 0.0927, 0.2728], ["C", "2i", 0.1675, 0.3707, 0.189], ["C", "2i", 0.2009, 0.2492, 0.2658], ["C", "2i", 0.2313, 0.518, 0.5178], ["C", "2i", 0.2323, 0.547, 0.1835], ["C", "2i", 0.2322, 0.3327, 0.5422], ["C", "2i", 0.2825, 0.6291, 0.5805], ["C", "2i", 0.2839, 0.2596, 0.6284], ["C", "2i", 0.3338, 0.5576, 0.6676], ["C", "2i", 0.3341, 0.372, 0.6925], ["C", "2i", 0.3825, 0.2872, 0.783], ["C", "2i", 0.5007, 0.2211, 0.9209], ["H", "2i", 0.0342, 0.065, 0.7861], ["H", "2i", 0.0462, 0.4237, 0.0593], ["H", "2i", 0.0788, 0.8583, 0.9264], ["H", "2i", 0.1614, 0.6436, 0.1304], ["H", "2i", 0.1928, 0.5741, 0.4497], ["H", "2i", 0.1829, 0.6243, 0.2539], ["H", "2i", 0.1933, 0.2441, 0.4936], ["H", "2i", 0.2838, 0.7728, 0.5615], ["H", "2i", 0.2777, 0.279, 0.3203], ["H", "2i", 0.2877, 0.1146, 0.647], ["H", "2i", 0.3716, 0.6451, 0.7167], ["H", "2i", 0.4107, -0.0302, 0.9348], ["H", "2i", 0.5104, 0.4158, 0.0939], ["O", "2i", 0.4184, 0.7706, 0.009], ["N", "2i", 0.3457, 0.1293, 0.8134], ["N", "2i", 0.4167, 0.0913, 0.8977], ["N", "2i", 0.4577, 0.4897, 0.1593], ["N", "2i", 0.4752, 0.3504, 0.8474], ["Cl", "2i", 0.1598, 0.9484, 0.3724]], "relaxed_in": "r²SCAN+rVV10", "starting_structure": "a measured one from the Crystallography Open Database"}, "values": {"electron_mass_mₑ": 46, "electron_masses_by_direction_mₑ": {"at 15° from a": 27, "at 15° from c": 46, "at 14° from the normal to the ac plane": "over 50"}, "electron_density_of_states_mass_mₑ": 13, "effective_density_of_conduction_states_at_300_K_per_cm3": 1.2e+21, "conduction_bottom_at": "zone-boundary point k = (0.5, 0, 0)", "distance_to_the_next_conduction_band_eV": 0.12, "hole_mass_mₑ": 6.5, "hole_masses_by_direction_mₑ": {"at 2° from [1−11]": 2.4, "at 16° from b": 36, "at 22° from the normal to the bc plane": "over 50"}, "hole_density_of_states_mass_mₑ": 8.7, "effective_density_of_valence_states_at_300_K_per_cm3": 6.4e+20, "valence_top_at": "Γ", "distance_to_the_next_valence_band_eV": 0.0}, "ground_state": {"method": "r²SCAN+rVV10", "program": "dft", "energy_above_hull_meV_per_atom": 275, "magnetic_order": "none"}, "notes_on_the_results": {"notes": ["Electrons, whose edge lies at the zone-boundary point k = (0.5, 0, 0): 26.7 mₑ at 15° from a, 45.8 at 15° from c and 170 at 14° from the normal to the ac plane, with a harmonic mean of 46.0. Their density-of-states mass, with all bands and valleys, is 12.9 mₑ. At the edge's own wavevector, the next band lies 0.24 eV higher. Among the states within 0.1 eV of the edge, that vertical distance falls to about 0.12 eV.", "Holes, whose edge lies at Γ: 2.37 mₑ at 2° from [1−11], 35.5 at 16° from b and 82 at 22° from the normal to the bc plane, with a harmonic mean of 6.50. Their density-of-states mass, with all bands and valleys, is 8.71 mₑ. At the edge's own wavevector, the next band lies 0.23 eV lower. Among the states within 0.1 eV of the edge, that vertical distance falls to zero.", "The remaining notes are on the crystal's structure and ground state.", "Its volume ends 6% smaller than in the measured structure from which it began. The calculation leaves out thermal and zero-point expansion."], "on_the_method": {"known_error": "We have no test on crystals of molecules or on bands as narrow as its electrons' and holes', whose masses depend strongly on the functional, and whose real carriers often hop as small polarons."}}, "run_times": {"this_property": ["r²SCAN+rVV10 single point with band energies, 6 runs (68 atoms, 18 k-points): from 18 s (bands at 1 k-point) to 78 s (bands at 157 k-points) on 16 vCPUs, summing to 4.7 min.", "BoltzTraP2, band interpolation and Boltzmann transport (68 atoms, 7 bands, 466 irreducible k-points): 3 s on 4 vCPUs (AMD EPYC).", "Together these used 76 vCPU-minutes."]}}